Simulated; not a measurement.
{"material": "amorphous Si₁₄As₉Te₇₁S₆", "nominal_atomic_percent": {"As": 9.0, "S": 6.0, "Si": 14.0, "Te": 71.0}, "how_its_cells_were_made": "A learned potential (a NEP) cooled 6 melts of about 100 atoms (starting temperature 1200 K) at 0.7 K/ps, under 0.3 GPa, and another, PET-MAD, annealed them. VASP, in r²SCAN+rVV10 without spin, then relaxed each glass's atoms and volume at 0 K. The melts were cooled under a load, which was chosen to bring six trial glasses near their measured densities. So fast a quench leaves more disorder than a real glass has, and the composition may really crystallise or unmix.", "cell": "Number 4 of 6. One cell's values scatter about the glass's.", "atoms_in_the_cell": {"As": 10, "S": 6, "Si": 14, "Te": 72}, "structure": {"method": "A learned potential's quench, last relaxed in r²SCAN+rVV10 by our DFT code.", "cubic_cell_side_angstrom": 15.198, "positions_angstrom": {"As": [[10.28, 14.98, 15.16], [8.6, 13.77, 13.77], [4.2, 10.45, 7.05], [9.68, 5.39, 14.71], [0.33, 7.29, 6.63], [9.74, 11.63, 14.2], [1.19, 4.83, 10.16], [4.78, 4.12, 0.26], [0.97, 13.11, 6.22], [6.15, 6.91, 5.77]], "S": [[12.08, 5.13, 1.89], [10.05, 9.24, 11.4], [2.61, 1.5, 10.44], [5.19, 6.85, 9.38], [11.9, 8.55, 6.1], [14.0, 2.96, 0.38]], "Si": [[13.44, 3.44, 7.68], [2.94, 0.83, 13.97], [9.2, 8.53, 13.24], [13.17, 10.25, 5.63], [13.28, 4.98, 0.05], [13.16, 7.06, 7.02], [6.59, 7.63, 7.98], [13.07, 3.27, 2.25], [6.39, 9.94, 7.94], [7.78, 8.44, 4.89], [4.65, 1.88, 10.96], [5.61, 4.76, 9.3], [10.82, 11.14, 12.07], [2.12, 0.0, 11.91]], "Te": [[3.78, 13.25, 11.72], [14.61, 3.67, 11.64], [8.23, 6.27, 12.72], [8.18, 14.91, 2.44], [13.46, 10.52, 3.13], [13.17, 1.28, 6.28], [5.69, 14.41, 6.58], [7.24, 10.02, 13.92], [11.81, 5.06, 13.2], [0.51, 12.71, 15.01], [10.68, 12.8, 10.13], [8.68, 1.1, 6.21], [3.12, 9.39, 9.41], [0.23, 15.15, 7.67], [14.88, 3.36, 4.09], [12.06, 4.94, 6.16], [5.13, 0.97, 1.79], [0.2, 7.29, 10.07], [6.19, 1.54, 8.93], [7.86, 5.99, 2.36], [3.96, 8.34, 5.5], [10.71, 8.55, 0.02], [14.39, 15.0, 14.14], [0.83, 9.54, 3.19], [0.09, 6.41, 0.11], [4.96, 4.25, 11.68], [9.78, 7.17, 4.01], [8.36, 2.96, 14.6], [0.97, 1.25, 2.78], [8.11, 15.02, 10.3], [6.83, 9.58, 2.85], [14.98, 14.53, 11.37], [9.21, 12.93, 4.14], [10.89, 0.86, 7.96], [2.78, 13.94, 4.37], [4.06, 4.98, 2.61], [2.77, 14.37, 0.72], [8.94, 6.98, 8.54], [5.33, 0.44, 12.97], [1.64, 11.62, 10.33], [0.27, 6.97, 3.93], [13.68, 14.82, 2.19], [11.55, 1.36, 2.82], [2.41, 3.25, 14.45], [12.12, 12.34, 6.48], [11.65, 12.8, 0.52], [5.12, 12.39, 4.71], [9.29, 10.85, 2.32], [2.9, 10.34, 14.76], [5.18, 6.69, 14.78], [3.26, 8.1, 1.12], [12.74, 6.99, 9.53], [14.06, 8.76, 13.95], [6.84, 13.46, 0.54], [4.29, 3.52, 7.63], [8.54, 10.18, 6.59], [3.75, 2.4, 3.65], [11.55, 0.51, 12.89], [0.72, 3.96, 7.73], [12.9, 11.41, 9.12], [13.29, 11.22, 12.33], [12.49, 2.8, 9.94], [7.98, 13.36, 7.93], [0.1, 9.89, 6.96], [8.14, 3.74, 5.69], [9.3, 2.07, 12.16], [8.12, 4.33, 8.92], [6.72, 11.33, 9.99], [5.48, 9.51, 11.81], [8.58, 3.38, 2.87], [2.63, 13.39, 8.29], [1.4, 9.07, 12.77]]}}, "density": {"method": "The volume that VASP's r²SCAN+rVV10 gave after the learned potential's quench.", "known_error": "It was about 4% under the measured density in 32 chalcogenide glasses and films.", "g_per_cm3": 4.98}, "thermal_conductivity": {"method": "Calculated by the harmonic theory of Allen and Feldman, in r²SCAN+rVV10 without spin, by our plane-wave PAW DFT code. That relaxed the cell's atoms again at its volume, to 0.003 eV/Å, and found its force constants by perturbation theory, at 300 eV and Γ. They were interpolated to 4×4×4 wavevectors. The long-ranged forces of the Born charges are left out in this cell, where the filled and empty levels at that k-point, which may be a defect's, lie within 0.5 eV, and the levels there are smeared by 0.05 eV. A mode's diffusivity sums its couplings to the others by the heat flux, and we gave that sum's delta function a Gaussian's standard deviation of 0.3 meV, which is four spacings of the lower half of the modes. The modes have Bose–Einstein statistics, and the structure is frozen at every temperature. Anharmonicity, the long free paths of sound waves, any electrons' heat and a film's interfaces are left out.", "known_error": "It usually reads low, and it failed its check on changes. For about 35 chalcogenide glasses and films at room temperature, it gave a median of about 0.75 of the measured value, and 0.6 to 1.15 for eight in ten. Most bulk selenides read about 0.7, as did Ge₂Sb₂Te₅, the best-measured film, while one laboratory's films and two Te-rich glasses mostly read high. It followed the changes among bulk Ge–Ga–Se glasses, but among like tellurides it did worse than assuming none. Other temperatures are unchecked, and many such glasses soften or crystallise below 600 K.", "at_300_k_w_per_m_k": 0.108, "along_x_y_and_z_at_300_k_w_per_m_k": [0.099, 0.125, 0.1], "by_temperature_w_per_m_k": {"100 K": 0.102, "150 K": 0.106, "200 K": 0.107, "250 K": 0.108, "300 K": 0.108, "400 K": 0.109, "500 K": 0.109, "600 K": 0.109}}, "run_times": ["r²SCAN+rVV10 relaxation, perturbation theory and Allen–Feldman sums in our DFT code (102 atoms): 2,733 s on 16 vCPUs (AMD EPYC)."]}